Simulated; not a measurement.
{"formula": "GeAt4O12", "space_group": "P-1", "property": "point defect", "of": {"defect": "interstitial H"}, "method": {"name": "HSE06 supercell at one k-point, with the atoms held where r²SCAN left them after a search in PBEsol, and corrected for its size", "program": "VASP 6.6.1, with our DFT code for the band gap and the permittivities, and pydefect 0.10.1 for the correction", "known_error": "This sort of defect wasn't checked systematically, but donors' levels deeper than 0.1 eV were 0.3 eV from measured ones on average, and anion vacancies' 0.5 eV."}, "notes": ["Charges from +1 to −1 were calculated, in a supercell of 68 atoms whose images lie 10.1 Å apart. There, at one mean-value k-point, away from Γ, VASP relaxed eleven defect structures with PBEsol, and then, with r²SCAN, the best at each charge that the defect held. A relaxation stops, often at its first step in the second functional, once it is predicted to gain under 4 meV more in the first or 8 meV in the second, and that gain is counted. One that runs out of steps may have up to 50 meV left. The size correction (after Kumagai and Oba) uses a static permittivity of 14 to 34 by axis.", "Only its likeliest places were calculated, so a lower one may have been missed. Only the nearest neighbours are listed, so longer bonds may be left out.", "The remaining notes are on the crystal's structure and ground state.", "Nearly all the compounds of At from which the hull is built are copies of like elements' compounds, so a missing competing phase is likelier than usual.", "Spin–orbit coupling, left out unless a result names it, is strong in At. In our r²SCAN tests it raised four astatides' formation energies by 0.2 eV per At atom, lowered KAtF₄'s by as much, and narrowed the astatides' gaps by up to 0.9 eV.", "The gap in r²SCAN is typically 20 to 30% too narrow, by our tests.", "With spin–orbit coupling a gap in r²SCAN is usually too narrow, so it needn't be nearer the real one than the gap without."], "caution": "Some of these results are doubtful; see the notes after them.", "structure": {"cell": {"a": 5.065, "b": 6.019, "c": 8.132, "alpha": 88.39, "beta": 87.1, "gamma": 89.83}, "sites": [["Ge", "1a", 0, 0, 0], ["At", "2i", 0.0113, 0.7181, 0.3345], ["At", "2i", 0.4894, 0.7794, 0.728], ["O", "2i", 0.1593, 0.2391, 0.8773], ["O", "2i", 0.1894, 0.0426, 0.1934], ["O", "2i", 0.179, 0.5712, 0.6087], ["O", "2i", 0.2694, 0.1092, 0.5484], ["O", "2i", 0.2723, 0.8001, 0.9319], ["O", "2i", 0.3437, 0.4954, 0.2167]], "relaxed_in": "r²SCAN", "starting_structure": "a guess, made by putting other elements into another crystal's structure, with its cell estimated from like compounds, by learned potentials and a fit to DFT's volumes"}, "values": {"host_band_gap_eV": 3.3, "stable_charges": [1, -1], "transition_levels": [{"charges": "+1/-1", "above_valence_band_eV": 2.35, "below_conduction_band_eV": 0.96}]}, "ground_state": {"method": "r²SCAN", "program": "our DFT code", "energy_above_hull_meV_per_atom": 58, "magnetic_order": "none"}, "notes_on_the_results": {"notes": ["VASP then ran HSE06 on four of the defect's structures and on the perfect cell, with the atoms held. Those are the states that were stable in r²SCAN or might become so, and the hybrid hasn't tested any other charge. The valence-band top is the perfect cell's highest level, moved by r²SCAN's step from its k-point to the true top, and the gap of 3.3 eV is HSE06's by our DFT code. These values leave out spin–orbit coupling, which narrows the ground state's gap by 0.44 eV.", "As the Fermi level rises through the gap, the defect's charge goes from +1 to −1. (+1/−1) lies 2.35 eV above the valence-band top and 0.96 eV below the conduction-band bottom. It takes more than one electron at once (negative U), and there the charge 0 lies 0.21 eV higher.", "Counting from the valence-band top, the study from r²SCAN's energies, in the same gap, has (+1/0) at 2.19 eV; (0/−1) unsettled at 2.48 eV. That study's energy at a charge of 0 isn't plain r²SCAN's, whose self-interaction tends to spread a carrier. The trapped electron's energy is taken from its orbital, as calculated in the same structure without that carrier.", "At a charge of +1, it has 1 O at 0.98 Å. At a charge of −1, it has 1 O at 0.97 Å, and one O atom has moved 0.7 Å away from it.", "At a charge of −1, HSE06 leaves a force of 0.9 eV/Å, net of any in the perfect cell, on an atom, so that state might gain up to some tenths of an eV by relaxing. With self-interaction taken out, the study in r²SCAN traps an electron 1.11 eV from the conduction-band bottom, at a charge of 0. Methods can differ by half an eV or more on such a carrier, even on one structure.", "HSE06 often makes so wide a gap too narrow, by a few tenths of an eV or, in the widest, by over 2 eV, so levels may lie further from one edge or both than is given, and one just inside the true gap may be missed."]}, "run_times": {"this_property": ["Our DFT code, r²SCAN single point (17 atoms, 40 k-points): 19 s on 4 vCPUs (Intel Xeon).", "Our DFT code, HSE06 single point with band energies (17 atoms, 40 k-points, bands at 2 k-points): 2.3 min on 16 vCPUs (Intel Xeon).", "Our DFT code, r²SCAN single point with band energies (17 atoms, 80 k-points, bands at 4 k-points): 17 s on 16 vCPUs (Intel Xeon).", "Our DFT code, r²SCAN DFPT Γ-point phonons, permittivity and Born charges with their ground state (17 atoms, 72 k-points, 384-point k-mesh for the field's response in a reduced basis): 45 min on 16 vCPUs (Intel Xeon).", "pydefect, finite-size charge corrections, 19 runs: 2 to 5 s each on 4 vCPUs, summing to 51 s.", "Its runs, timed or not, include those on the perfect crystal, and the semilocal search for the defect's structures."]}}